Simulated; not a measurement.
{"formula": "SrCa4P8", "space_group": "C2/m", "property": "dielectric response", "method": {"name": "r²SCAN perturbation theory, at 0 K", "program": "dft", "known_error": "In our tests against measurements, in r²SCAN, electronic permittivities of main-group and closed-shell compounds were typically 4% too high (65 crystals), and static ones under 20 were 4% off (85, mostly measured at room temperature)."}, "notes": ["In our tests on crystals that have gaps under 1.5 eV and no Pb or Bi, the electronic permittivity was up to 40% off.", "The indices and the reflectance, at normal incidence, hold well below the gap and above the vibrations, and the polarisability is by Clausius and Mossotti's relation. A single permittivity is a mean over directions, and the single index and the reflectance follow from the mean electronic permittivity. The principal indices are listed lowest first, and the birefringence is their spread.", "Tensors have x along a and y in the plane of a and b, and a Born tensor is that of the atom at its site's listed position, with a row for each direction of the field. An element's sites are numbered in the structure's order.", "The listed frequencies are harmonic, at Γ and transverse, with each degenerate set given once. Stability away from Γ wasn't calculated.", "The remaining notes are on the crystal's structure and ground state.", "The gap in r²SCAN is typically 20 to 30% too narrow, by our tests."], "caution": "Some of these results are doubtful; see the notes after them.", "values": {"static_permittivity": 15.1, "electronic_permittivity": 8.28, "ionic_permittivity": 6.8, "refractive_index": 2.88, "principal_refractive_indices": [2.828, 2.879, 2.923], "birefringence": 0.095, "reflectance_below_the_gap": 0.234, "electronic_polarisability_Å3_per_formula_unit": 50.8, "static_permittivity_tensor": [[15.9, 0, -0.1], [0, 15.2, 0], [-0.1, 0, 14.1]], "electronic_permittivity_tensor": [[8.29, 0, 0.02], [0, 8.55, 0], [0.02, 0, 8.0]], "born_charges_e": [{"site": "Sr", "mean": 2.6, "tensor": [[3.41, 0, -0.11], [0, 1.4, 0], [0.06, 0, 2.98]]}, {"site": "Ca1", "mean": 2.49, "tensor": [[1.78, 0, 0.11], [0, 2.7, 0], [0.02, 0, 3.0]]}, {"site": "Ca2", "mean": 2.19, "tensor": [[2.45, 0, 0.02], [0, 2.4, 0], [0.01, 0, 1.72]]}, {"site": "P1", "mean": -2.63, "tensor": [[-3.27, 0, 0.39], [0, -2.22, 0], [0.54, 0, -2.4]]}, {"site": "P2", "mean": 1.93, "tensor": [[2.35, 0, -0.15], [0, 2.46, 0], [-0.05, 0, 0.98]]}, {"site": "P3", "mean": -2.64, "tensor": [[-2.51, 0.48, -0.15], [0.49, -3.01, 0.36], [-0.27, 0.47, -2.39]]}], "infrared_active_frequencies_cm-1": [84, 124, 127, 146, 158, 181, 182, 184, 207, 216, 237, 249, 263, 271, 300, 361, 441, 463], "permittivity_that_each_adds": [0.91, 0.3, 0.13, 0.22, 0.33, 0.78, 0.6, 0.24, 0.34, 0.74, 0.25, 0.0, 0.42, 0.44, 0.34, 0.09, 0.35, 0.31], "other_optical_frequencies_cm-1": [120, 129, 148, 158, 178, 179, 191, 192, 240, 242, 247, 256, 267, 282, 336, 422, 441, 464], "highest_polar_longitudinal_frequency_cm-1": 493}, "structure": {"cell": {"a": 6.993, "b": 11.929, "c": 7.545, "beta": 107.18}, "sites": [["Sr", "2a", 0, 0, 0], ["Ca", "4g", 0, 0.3262, 0], ["Ca", "4h", 0, 0.1645, 0.5], ["P", "4i", 0.2805, 0, 0.7425], ["P", "4i", 0.4486, 0, 0.3386], ["P", "8j", 0.2221, 0.3453, 0.7332]], "relaxed_in": "r²SCAN", "starting_structure": "a calculated one, made by putting other elements into a structure from the Materials Project or the Crystallography Open Database and relaxing it with the learned potential PET-OMat"}, "ground_state": {"method": "r²SCAN", "program": "dft", "energy_above_hull_meV_per_atom": 7, "magnetic_order": "none"}, "notes_on_the_results": {"notes": ["The k-mesh may be coarse for the vibrations. It wasn't refined further, since a small error in their forces would change the static permittivity by under 4%.", "The least direct gap is only 1.41 eV in r²SCAN, whose gaps are usually too narrow, so the electronic permittivity and the figures that grow with it may be too large. In our tests r²SCAN's ε∞ was 7% above measurement in GaAs, but 29% in Cu₂O, whose band edge has d states.", "Of the 6.80 that the ions add to the mean permittivity, 0.91 comes from the vibration at 84 cm⁻¹ (kinetic energy 74% Sr, 15% Ca and 10% P), 0.78 from that at 181 cm⁻¹ (54% P and 38% Ca) and 0.74 from that at 216 cm⁻¹ (52% P and 46% Ca). The polar vibrations' mean frequency, weighted by what each adds and taken over inverse squares, is 157 cm⁻¹.", "The lowest optical vibration's kinetic energy is 74% Sr, 15% Ca and 10% P, and the highest one's 99% P.", "The structure's symmetry forbids piezoelectricity."]}, "run_times": {"this_property": ["r²SCAN DFPT Γ-point phonons, permittivity and Born charges with their ground state (13 atoms, 84 k-points, further k-points of its own for the field's response): 66 s on 16 vCPUs (AMD EPYC)."]}}